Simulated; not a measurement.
{"property": "binding energies and charge levels of a defect pair", "host": "4H-SiC", "formula": "SiC", "space_group": "P6_3mc", "defect": "N on a site of C next to N on a site of C", "symbol": "N_C–N_C", "method": "The defects' values and the gaps are calculated by DFT, and not measured. The main ones are the hybrid HSE06's, with r²SCAN's beside them where those were obtained. The program is the DFT code, a plane-wave PAW code, at 420 eV, with one mean-value k-point in each supercell. In every functional the cell is held at r²SCAN's lattice, and the host's sites and the distances between them are r²SCAN's. At each charge r²SCAN relaxed many starts in the small cell (sites, bonds made or broken, spins and random moves), and the best of those in the main cell. HSE06 then relaxed the best few at the charges that might be stable, with further starts where a carrier might settle on one atom. In the main cell the lowest states' energies add r²SCAN's change from that k-point to a 2×2×2 mesh. Charged cells have Kumagai and Oba's correction (Phys. Rev. B 89, 195205), by our own code, with the static permittivity. Band edges are the perfect crystal's in the same functional, a hybrid's from a coarse mesh plus r²SCAN's change to a fine one, and they aren't shifted to the measured gap. As a check of the size, r²SCAN's lowest structures were relaxed again in the large cell. There is no spin–orbit coupling, dispersion term or vibrational energy. Each run's spin is collinear and fixed. Open shells with no net spin were tried only on dangling bonds in a covalent crystal, or where some moments had turned over by themselves. Holes on separate anions were mostly tried only with parallel spins, so their net spin is undecided.", "known_error": "Against 60 measured levels of pairs, most of them in Si and none a deep one in an oxide, this method's HSE06 missed by 0.09 eV on average and by at most 0.42, so close levels or spins may be in the wrong order, and 14 of the 60 came out metastable or at or beyond a band's edge. Against 18 measured binding energies HSE06 missed by 0.21 eV on average and by at most 0.74, nearly always binding too strongly. Other functionals' values weren't checked against measurements. Levels in wide-gap oxides and nitrides are probably less sure, since they move with the share of exact exchange. The large cell moved about 95% of r²SCAN's levels and bindings by 0.09 eV or less, though it tends to move a layered host's further. Searching 61 defects again, with three times the random moves, found a lower state in HSE06 for 5 of them, by 0.2 to 0.5 eV, and at 7 of 183 stable charges.", "definitions": "The two parts are nearest neighbours of their kinds of site, and an interstitial lies beside its partner or on an atom beside it. A binding energy is the separate parts' energy less the pair's, so it's positive where they attract. At a fixed charge the parts share it in the cheapest way that their counted states allow, which may leave a hole (h⁺) or an electron (e⁻) to the crystal. At a given Fermi level each has its own stable charge, and electrons come and go at that level. A neutral defect is the lowest of its neutral state and its charged ones with their carriers given to the crystal, at the band's edge or self-trapped. Each charge has the lowest sites, shape and spin that were found for it, so a level may join states on unlike sites. Levels are thermodynamic. Stable charges, structures and unlabelled values are HSE06's. A level at or just beyond an edge is of a localised state, and may lie inside the real gap, above all where HSE06's is too narrow. Another functional's values are for the same charges, from its own valence band, and may lie outside its own gap. They're left out where no such state was obtained in it, or its lowest isn't counted. A state isn't counted if a carrier has over 30% of its weight spread on the far half of the atoms, so shallow, hydrogen-like levels are missing, and such a donor or acceptor shows as charged across the gap. Nor is one in which the host breaks down at an extreme charge, by joining its anions with more holes than the parts bring or by further atoms leaving their sites, though most that have a milder charge's shape do count, as do most pairs with v_O at +2. Such states weren't searched in full. A state's energy is its cell's less the perfect cell's, with its electrons exchanged at the valence band's top and no reservoir for its atoms. Its nearest atoms are in Å from its middle. An atom's moment is the spin in its share of the cell, which can be a neighbour's dangling bond's. A small v is a vacancy.", "notes_with_values_in_HSE06_unless_they_name_another_method": ["Some of these results are doubtful; see the notes after them."], "band_gap_eV": {"HSE06": 3.14, "r2SCAN": 2.6}, "binding_energies": {"at_fixed_charge": [{"reaction": "N_C(+1) + N_C(+1) → N_C–N_C(+2)", "binding_eV": {"HSE06": -0.48, "r2SCAN": -0.48, "r2SCAN_in_the_large_cell": -0.47}}, {"reaction": "N_C(+1) + N_C(+1) + e⁻ → N_C–N_C(+1)", "binding_eV": {"HSE06": -0.11}}, {"reaction": "N_C(+1) + N_C(+1) + 2 e⁻ → N_C–N_C(0)", "binding_eV": {"HSE06": 0.15}}], "by_fermi_level_in_HSE06": [{"fermi_level": "the valence band's top", "reaction": "N_C(+1) + N_C(+1) → N_C–N_C(+2)", "binding_eV": {"HSE06": -0.48}}, {"fermi_level": "mid-gap", "reaction": "N_C(+1) + N_C(+1) → N_C–N_C(+2)", "binding_eV": {"HSE06": -0.48}}, {"fermi_level": "the conduction band's bottom", "reaction": "N_C(+1) + N_C(+1) + 2 e⁻ → N_C–N_C(0)", "binding_eV": {"HSE06": 0.15}}], "between_neutral_defects_in_HSE06": {"binding_eV": {"HSE06": 0.15}, "with_their_carriers_in_the_crystal": ["N_C(+1)"]}}, "stable_charges_in_HSE06": [2, 1, 0], "charge_transition_levels": [{"transition": "(+2/+1)", "above_valence_band_eV": {"HSE06": 2.77}, "below_conduction_band_in_HSE06_eV": 0.37}, {"transition": "(+1/0)", "above_valence_band_eV": {"HSE06": 2.88}, "below_conduction_band_in_HSE06_eV": 0.26}], "parts_alone": {"N_C": {"stable_charges_in_HSE06": [1], "charge_transition_levels": []}}, "states": [{"method": "HSE06, with r²SCAN's change to the finer mesh in its energy", "charge": 2, "stable_for_fermi_levels_eV": [0.0, 2.77], "net_spin_μB": 0, "structure": "One N lies on a 4-fold site of C, with 4 Si at 1.87 to 1.94 Å. One N lies on a 4-fold site of C, with 4 Si at 1.87 to 1.94 Å. Those two atoms are 3.02 Å apart.", "energy_eV": {"HSE06": -270.629}, "of_which_Kumagai_Oba_correction_eV": 0.665, "nearest_atoms": ["N -0.76 -1.31 0.00", "N 0.76 1.31 0.00", "Si 0.79 -0.45 0.63", "Si -0.78 2.24 0.64", "Si -2.33 -0.44 0.64", "Si 0.77 1.34 -1.92", "Si -0.77 -1.34 -1.92", "Si -0.77 -3.14 0.64", "Si 2.34 2.23 0.64"], "next_state_found": {"method": "HSE06, with r²SCAN's change to the finer mesh in its energy", "higher_by_eV": {"HSE06": 0.07}, "net_spin_μB": 0, "structure": "One N lies on a 4-fold site of C, with 4 Si at 1.87 to 1.95 Å. One N lies on a 4-fold site of C, with 4 Si at 1.88 to 1.93 Å. Those two atoms are 3.03 Å apart."}}, {"method": "HSE06", "charge": 1, "stable_for_fermi_levels_eV": [2.77, 2.88], "net_spin_μB": 1, "structure": "One N lies on a 4-fold site of C, with 4 Si at 1.89 to 1.94 Å. One N lies on a 4-fold site of C, with 4 Si at 1.89 to 1.94 Å. Those two atoms are 3.02 Å apart. No atom near it has a moment of 0.1 μB.", "energy_eV": {"HSE06": -267.86}, "of_which_Kumagai_Oba_correction_eV": 0.198, "nearest_atoms": ["N -0.75 -1.31 0.00", "N 0.75 1.31 0.00", "Si 0.80 -0.46 0.64", "Si 0.77 1.33 -1.91", "Si -0.77 -1.34 -1.91", "Si -2.33 -0.43 0.64", "Si -0.79 2.24 0.64", "Si -0.75 -3.14 0.64", "Si 2.34 2.22 0.64"], "next_state_found": {"method": "HSE06", "higher_by_eV": {"HSE06": 0.03}, "net_spin_μB": 1, "structure": "One N lies on a 4-fold site of C, with 4 Si at 1.88 to 1.94 Å. One N lies on a 4-fold site of C, with 4 Si at 1.88 to 1.94 Å. Those two atoms are 3.02 Å apart. No atom near it has a moment of 0.1 μB."}}, {"method": "HSE06, with r²SCAN's change to the finer mesh in its energy", "charge": 0, "stable_for_fermi_levels_eV": [2.88, 3.14], "net_spin_μB": 0, "structure": "One N lies on a 4-fold site of C, with 4 Si at 1.81 to 2.02 Å. One N lies on a 4-fold site of C, with 3 Si at 1.79 to 1.80 Å. Those two atoms are 3.23 Å apart. Of the host's other atoms, these have drawn together: Si–Si from 3.08 to 2.40 Å and Si–Si from 3.08 to 2.58 Å.", "energy_eV": {"HSE06": -264.984}, "of_which_Kumagai_Oba_correction_eV": 0, "nearest_atoms": ["N 0.00 0.92 1.33", "N 0.00 -0.92 -1.33", "Si 1.51 -1.62 -0.68", "Si -1.51 -1.63 -0.68", "Si 0.00 -0.75 -3.13", "Si 1.54 0.13 1.89", "Si -1.54 0.13 1.89", "Si 0.00 1.67 -0.37", "Si 0.00 2.90 1.69"], "next_state_found": {"method": "HSE06, with r²SCAN's change to the finer mesh in its energy", "higher_by_eV": {"HSE06": 0.11}, "net_spin_μB": 0, "structure": "One N lies on a 4-fold site of C, with 4 Si at 1.81 to 2.03 Å. One N lies on a 4-fold site of C, with 3 Si at 1.80 Å. Those two atoms are 3.21 Å apart. Of the host's other atoms, these have drawn together: Si–Si from 3.08 to 2.57 Å and Si–Si from 3.08 to 2.36 Å."}}], "search": {"charges_tried": [-2, -1, 0, 1, 2, 3, 4], "r2SCAN_relaxations_in_the_small_cell": 378, "r2SCAN_relaxations_in_the_main_cell": 23, "HSE06_relaxations": 11}, "host_crystal": {"lattice": "relaxed in r²SCAN", "primitive_cell_Å": ["3.0775 0.0000 0.0000", "-1.5388 2.6652 0.0000", "0.0000 0.0000 10.0765"], "atoms_Å": ["Si 0.0000 0.0000 10.0762", "Si 0.0000 0.0000 5.0380", "Si 0.0000 1.7768 2.5194", "Si 1.5388 0.8884 7.5577", "C 0.0000 0.0000 1.8885", "C 0.0000 0.0000 6.9268", "C 0.0000 1.7768 4.4143", "C 1.5388 0.8884 9.4526"], "static_permittivity_in_r2SCAN_xx_yy_zz": [9.7, 9.7, 10.4], "supercells": {"small": {"atoms": 96, "nearest_image_Å": 10.7}, "main": {"atoms": 160, "nearest_image_Å": 12.3, "matrix": [[0, 4, 0], [2, -1, -1], [-5, -2, 0]], "k_point": [0.188, 0.145, 0.25]}, "large": {"atoms": 320, "nearest_image_Å": 15.9}}}, "notes_on_the_results": {"notes_with_values_in_HSE06_unless_they_name_another_method": ["N_C–N_C(+1) is at one k-point alone, with no change to the finer mesh."]}, "run_times": ["search of many r²SCAN relaxations, four at a time, in the small cell, 9 runs (96 atoms): 560 to 911 s each on 16 vCPUs (AMD EPYC).", "r²SCAN relaxation, in the main cell, 24 runs: 28 to 92 s each on 8 vCPUs (AMD EPYC, Intel Xeon).", "HSE06 band edges, in the primitive cell (8 atoms): 8 s on 32 vCPUs (AMD EPYC).", "r²SCAN band edges, in the primitive cell, 2 runs (8 atoms): 6 to 10 s each on 32 vCPUs (AMD EPYC).", "HSE06 relaxation, in the main cell, 12 runs: 5 to 12 s each on one H100.", "r²SCAN single point, in the main cell on 2×2×2 k-points, 21 runs: 27 to 99 s each on 16 vCPUs (AMD EPYC).", "r²SCAN single point, in the main cell, 10 runs: 22 to 53 s each on 8 vCPUs (AMD EPYC).", "r²SCAN relaxation, in the large cell: 31 s on 32 vCPUs (AMD EPYC).", "r²SCAN relaxation, in the large cell, 3 runs: 4 to 6 s each on one H100."]}